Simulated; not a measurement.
{"formula": "Ca3Si2O7", "space_group": "P2_1/c", "property": "Seebeck coefficient against doping and temperature", "of": {"carriers": "holes"}, "method": {"name": "Boltzmann equation at a constant relaxation time, on HSE06's bands with spin–orbit coupling, as our own script fitted them to its levels and r²SCAN's", "program": "The DFT code and BoltzTraP2 26.3.1", "known_error": "In our only tests with gaps over 1 eV in r²SCAN, on three oxides and TiCoSb, whose gaps reach 2.2 eV, it fell short of all 14 measured coefficients, typically by a third. Our checks add no k-points between the lines that a note describes, so a value can occasionally be off by several times what they show, above all where many bands cross near an edge, as in a supercell."}, "notes": ["Each mass is that of one parabolic band with as many holes and the same conductivity or Seebeck coefficient.", "The values without an axis are for grains of all orientations side by side. In so low a symmetry the axes are the conductivity's principal ones, which are found anew at each doping and temperature.", "While one sign of carrier conducts, the coefficient depends on how the relaxation time changes with energy, and not on its length. The second set of values has scattering in proportion to the density of states, which in doped crystals missed measurements by more, nearly always falling short, and sometimes had the wrong sign.", "The highest power factor is sought among the dopings of 10¹⁷ to 10²¹ per cm³ that give the coefficient the carriers' own sign, and leave the Fermi level within 0.5 eV of the gap.", "Doping only moves the Fermi level in the static crystal's bands, which is crude at 10²¹ per cm³. Phonon drag and polarons are left out, and whether the crystal can be so doped or so heated isn't calculated.", "The remaining notes are on the crystal's structure and ground state.", "The gap in r²SCAN is typically 20 to 30% too narrow, by our tests."], "structure": {"cell": {"a": 7.858, "b": 8.89, "c": 10.559, "beta": 119.5}, "sites": [["Ca", "4e", 0.2094, 0.0751, 0.1684], ["Ca", "4e", 0.2849, 0.093, 0.8412], ["Ca", "4e", 0.2896, 0.5587, 0.0089], ["Si", "4e", 0.016, 0.2155, 0.4102], ["Si", "4e", 0.4325, 0.734, 0.296], ["O", "4e", 0.0266, 0.1036, 0.9015], ["O", "4e", 0.0671, 0.1629, 0.5729], ["O", "4e", 0.1567, 0.1415, 0.3568], ["O", "4e", 0.21, 0.6543, 0.2029], ["O", "4e", 0.4214, 0.602, 0.8571], ["O", "4e", 0.451, 0.1021, 0.089], ["O", "4e", 0.4924, 0.2392, 0.3217]], "relaxed_in": "r²SCAN", "starting_structure": "a measured one from the Crystallography Open Database"}, "values": {"net_doping_per_cm3": [1e+18, 1e+19, 1e+20, 1e+21], "seebeck_coefficient_microvolt_per_K": {"300 K": [646, 448, 254, 82], "600 K": [727, 529, 331, 142], "900 K": [778, 579, 382, 188]}, "seebeck_coefficient_with_scattering_by_density_of_states_microvolt_per_K": {"300 K": [592, 394, 200, 30], "600 K": [673, 475, 277, 85], "900 K": [725, 527, 329, 133]}, "seebeck_coefficient_by_axis_microvolt_per_K": {"best conducting": {"300 K": [647, 449, 255, 79], "600 K": [724, 525, 328, 136], "900 K": [771, 573, 375, 180]}, "second": {"300 K": [647, 449, 255, 88], "600 K": [727, 528, 331, 140], "900 K": [773, 575, 376, 181]}, "third": {"300 K": [636, 437, 242, 75], "600 K": [742, 544, 348, 175], "900 K": [820, 621, 424, 239]}}, "conductivity_over_relaxation_time_1e18_per_ohm_m_s": {"300 K": [0.0083, 0.082, 0.8, 6.2], "600 K": [0.0051, 0.051, 0.5, 4.0], "900 K": [0.0032, 0.032, 0.31, 2.6]}, "conductivity_over_relaxation_time_by_axis_1e18_per_ohm_m_s": {"best conducting": {"300 K": [0.012, 0.12, 1.1, 8.9], "600 K": [0.0072, 0.072, 0.7, 5.5], "900 K": [0.0043, 0.043, 0.43, 3.6]}, "second": {"300 K": [0.01, 0.1, 1.0, 7.9], "600 K": [0.0065, 0.065, 0.64, 5.1], "900 K": [0.004, 0.04, 0.39, 3.3]}, "third": {"300 K": [0.0026, 0.026, 0.25, 1.7], "600 K": [0.0016, 0.016, 0.16, 1.3], "900 K": [0.0011, 0.011, 0.11, 1.0]}}, "fermi_level_below_the_valence_band_top_eV": {"300 K": [-0.13, -0.07, -0.01, 0.08], "600 K": [-0.33, -0.21, -0.09, 0.04], "900 K": [-0.56, -0.39, -0.21, -0.02]}, "conductivity_mass_in_electron_masses": {"300 K": [3.4, 3.4, 3.5, 4.6], "600 K": [5.5, 5.5, 5.7, 7.1], "900 K": [8.9, 8.9, 9.1, 11]}, "seebeck_mass_in_electron_masses": {"300 K": [3.3, 3.3, 3.2, 2.9], "600 K": [3.0, 3.0, 3.0, 2.8], "900 K": [3.0, 3.0, 3.0, 2.9]}, "highest_power_factor_over_relaxation_time_1e10_W_per_m_K2_s": {"300 K": 6.3, "600 K": 8.7, "900 K": 9.4}, "doping_at_that_power_factor_per_cm3": {"300 K": 3e+20, "600 K": 6e+20, "900 K": 1e+21}, "seebeck_coefficient_at_that_power_factor_microvolt_per_K": {"300 K": 166, "600 K": 187, "900 K": 191}, "gap_of_these_bands_eV": 6.17}, "ground_state": {"method": "r²SCAN", "program": "dft", "energy_above_hull_meV_per_atom": 5, "magnetic_order": "none"}, "notes_on_the_results": {"notes": ["The bands are r²SCAN's, corrected by a fit to HSE06's own levels at 34 k-points. Near the edges the fit misses a point that is left out of it by about 2 meV, on average.", "The bands have a gap of 6.17 eV, against a gap of 5.09 eV in r²SCAN with spin–orbit coupling.", "Within 0.3 eV of their top, the valence bands have maxima at Γ (one valley), at the zone-boundary point k = (0.5, 0, 0) (one valley, 0.10 eV lower), at the zone-boundary point k = (0, 0.5, 0.5) (one valley, 0.17 eV lower), at the zone-boundary point k = (0, 0.5, 0.5) (one valley, 0.22 eV lower) and further off at other points. Here k is in the reciprocal axes of the conventional cell. Valleys with a barrier of under 15 meV between them count as one. Where two bands cross, the interpolation can make the crossing look like a valley.", "The sums count the calculated bands' states within 1.2 eV of the band edges, with BoltzTraP2's limit on the Fermi function's argument (fd._FD_XMAX) set to 60. For the second set, our script finds the mean squared velocity at each energy in bins of 0.005 meV, on up to eight randomly shifted k-meshes.", "BoltzTraP2 interpolated the bands from 625 k-points that symmetry leaves distinct, and misses further points near the edges by about 2 meV. The crystal's lattice planes lie up to 9.2 Å apart, so each k-point near a band edge was put on a line of 16 across the zone, at right angles to those planes. As a check, the sums were repeated with lines of half as many, and with a Fourier series that is smoother from one line to the next, each time with other random shifts. That changes the given tables of Seebeck coefficients and conductivities by 3% or less, with a coefficient's size taken as at least 86 μV/K and at most 500."]}, "run_times": {"this_property": ["r²SCAN+SOC single point with band energies, 18 runs (48 atoms, 16 k-points): from 32 s (bands at 2 k-points) to 10 min (bands at 48 k-points) on 16 vCPUs, summing to 62 min.", "Gaussian-process model of a hybrid's correction to the bands, 3 runs: 2 s each on 4 vCPUs (AMD EPYC), summing to 6 s.", "HSE06+SOC single point with band energies, 5 runs (48 atoms, 6 k-points, bands at 6 k-points, light settings): 4.7 to 5.0 min each on 32 vCPUs (AMD EPYC), summing to 24 min.", "BoltzTraP2, band interpolation and Boltzmann transport, 3 runs (48 atoms, 29 bands): from 39 s to 44 s (both of those: 625 irreducible k-points) on 4 vCPUs (Intel Xeon), summing to 2.0 min.", "BoltzTraP2, band interpolation and search for valleys (48 atoms, 29 bands, 112 irreducible k-points): 4 s on 4 vCPUs (Intel Xeon).", "Together these used 30 vCPU-hours."]}}